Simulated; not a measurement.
{"material": "TaC on InGaP₂(110)", "family": "semiconductors under one contact", "design": {"semiconductor": "InGaP2", "face": "(110)", "contact": "TaC"}, "name": "TaC on InGaP₂(110)", "semiconductor": "InGaP2", "semiconductor_face": "(110)", "contact": "TaC", "contact_structure": "rock salt", "contact_space_group": "Fm-3m", "spin": "none, so any magnetic order is left out", "terminating_element": null, "segregated_element": null, "method": "Periodic cells of alternating semiconductor and contact, each with two interfaces and its own orientation of the contact, which takes the strain. The learned potential PET-MAD chose each cell's endings and arrangement. Our DFT code then relaxed all but the semiconductor's middle in r²SCAN (PAW, 480 eV). A barrier joins r²SCAN's Fermi level to the bulk's HSE06 band edges through the electrostatic potential in that middle, with spin–orbit coupling in the valence edge. It and the interface energy are means of the cell's two interfaces. The interface energy is against the bulk semiconductor and the strained contact, whose strain energy is the learned potential's, at the chemical potentials given, which are in the middle of any range that is left free, and against the pure element for any added atoms. That with no reservoir has each cell at the potentials that favour it least, of those that the two crystals allow with the difference between the two mixed elements held as given. A relaxation has settled once its forces are under 0.12 eV/Å and the next step promises under 0.03 eV, or once they are under 0.35 eV/Å and two steps have gained under 0.03 eV.", "check_against_measurements": {"summary": "The calculated electron barriers were compared with 84 published values, for cleanly laid metals and a few silicides on 16 semiconductors, and their difference between two semiconductors under one contact was 0.42 eV off (root mean square), or 0.38 eV without two partly finished cases. Diamond, SiC, GaN and ZnO were then set aside, as their barriers had been 0.6 to 1.2 eV off in separate checks of changing the contact, and on the other eleven it was 0.30 eV off, against 0.58 eV for predicting none, with barriers that were 0.16 eV too low on average, and nearly 0.4 eV on ZnS, ZnTe and CdTe. The difference between two contacts on one III–V crystal was worse than predicting none, and so was that between two nitrides or other such compounds on Si or Ge. On Ge, counting a later comparison, six of the seven contacts that were calculated under 0.35 eV measure 0.49 to 0.60. The ordered alloys, InAs, GaSb, AlSb, AlP, BP, BAs, BeTe, CdSe, the polar faces of CdS, compound contacts on any of these but Si and Ge, hole barriers, interface energies and the effect of changing the face are unchecked.", "properties": {"electron barrier": {"bar": "missed, with an error in a change of 0.42 eV, against a bar of 0.40 and 1.50 for predicting no change, once two partly finished cases are counted", "least_change_taken_as_resolved": "0.45 eV"}}, "failed": {"a barrier's change between two contacts on one III–V crystal": "an error in a change of 0.22 eV, against a bar of 0.40 and 0.17 for predicting no change", "a barrier's change between two nitrides or other such compounds on Si or Ge": "an error in a change of 0.36 eV, against a bar of 0.40 and 0.26 for predicting no change"}}, "notes": ["every interface is clean and at 0 K; the search lets the outer 3 to 4 Å of each crystal mix, which for a reactive metal can take up most or all of the contact, as that may be only 11 Å thick", "the search is short and can miss the lowest arrangement, and the barriers have no image lowering or band bending", "the k-mesh is shifted to leave out the zone's centre, so states at a band's very edge aren't sampled; a negative barrier means that the Fermi level lies in the band, and its size is rough", "VASP supplied the band edges' small steps from the k-mesh to the true extrema, and the spin–orbit shift", "the two mixed elements' chemical potentials differ as the energies of formation of InP and GaP do, or as nearly as the contact allows", "InGaP₂ is an ordered crystal, which stands for the alloy with equal parts"], "caution": "Some of these results are doubtful; see the notes after them.", "electron_barrier_eV": 0.52, "hole_barrier_eV": 1.22, "hse06_band_gap_eV": 1.73, "interface_energy_J_per_m2": 1.04, "interface_energy_with_no_reservoir_J_per_m2": 1.83, "values_are": "means over the cells", "cells_without_a_result": 0, "barrier_standard_error_eV": 0.08, "barrier_standard_error_is": "from the 0.14 eV by which such a contact's cells usually scatter", "chemical_potentials_against_the_elements_eV": {"In": -0.35, "Ga": -0.64, "P": -0.35, "Ta": -0.74, "C": -0.74}, "cells": [{"contact_face": "(111)", "contact_strains_percent": [4.5, 1.5], "area_angstrom2": 91.5, "formula": "C50Ga28In27P55Ta60", "electron_barrier_eV": 0.64, "hole_barrier_eV": 1.09, "interface_energy_J_per_m2": 1.11, "rough_electron_barriers_at_the_semiconductors_upper_and_lower_faces_from_the_field_in_its_middle_eV": [0.72, 0.56], "depth_of_the_deepest_atom_whose_bonding_differs_from_the_bulks_angstrom": 3.7, "k_mesh": [6, 2, 1], "largest_force_eV_per_angstrom": 0.111, "relaxation_settled": true, "thickest_mixed_layer_angstrom": 0.0, "contact_atoms": 110, "contact_atoms_over_3.6_angstrom_from_the_semiconductors": 70, "structure_from_the_learned_potential": {"lattice_angstrom": [[0.0, 5.714, 0.0], [-16.008, 0.0, 0.0], [-6.414, -2.659, 41.438]], "species": ["Ta", "Ta", "Ta", "Ta", "Ta", "Ta", "Ta", "Ta", "Ta", "Ta", "C", "C", "C", "C", "C", "C", "C", "C", "C", "C", "Ta", "Ta", "Ta", "Ta", "Ta", "Ta", "Ta", "Ta", "Ta", "Ta", "P", "P", "P", "P", "P", "Ga", "Ga", "Ga", "Ga", "In", "In", "In", "In", "P", "P", "P", "P", "P", "P", "P", "P", "Ga", "Ga", "Ga", "Ga", "In", "In", "In", "In", "P", "P", "P", "P", "Ga", "P", "Ga", "P", "Ga", "P", "Ga", "P", "P", "In", "P", "In", "P", "In", "P", "In", "Ga", "P", "Ga", "P", "Ga", "P", "Ga", "P", "P", "In", "P", "In", "P", "In", "P", "In", "Ga", "P", "Ga", "P", "Ga", "P", "Ga", "P", "P", "In", "P", "In", "P", "In", "P", "In", "Ga", "P", "Ga", "P", "Ga", "P", "Ga", "P", "P", "P", "P", "In", "In", "In", "In", "P", "Ga", "Ga", "Ga", "In", "In", "In", "Ga", "P", "P", "P", "P", "P", "P", "Ta", "Ta", "Ta", "Ta", "Ta", "Ta", "Ta", "Ta", "Ta", "Ta", "C", "C", "C", "C", "C", "C", "C", "C", "C", "C", "Ta", "Ta", "Ta", "Ta", "Ta", "Ta", "Ta", "Ta", "Ta", "Ta", "C", "C", "C", "C", "C", "C", "C", "C", "C", "C", "Ta", "Ta", "Ta", "Ta", "Ta", "Ta", "Ta", "Ta", "Ta", "Ta", "C", "C", "C", "C", "C", "C", "C", "C", "C", "C", "Ta", "Ta", "Ta", "Ta", "Ta", "Ta", "Ta", "Ta", "Ta", "Ta", "C", "C", "C", "C", "C", "C", "C", "C", "C", "C"], "cartesian_positions_angstrom": [[-8.002, 1.87, -18.612], [-11.213, 1.893, -18.565], [-4.789, 1.894, -18.563], [-9.6, 4.782, -18.573], [-6.402, 4.782, -18.571], [-12.821, 4.814, -18.527], [-3.179, 4.812, -18.524], [0.005, 4.816, -18.471], [-14.398, 1.922, -18.476], [-1.6, 1.921, -18.475], [-9.595, 2.848, -17.331], [-6.408, 2.85, -17.329], [-8.001, 5.711, -17.326], [-11.193, 5.733, -17.285], [-4.809, 5.734, -17.283], [-12.796, 2.887, -17.252], [-3.207, 2.886, -17.251], [0.004, 2.914, -17.204], [-14.393, 5.762, -17.204], [-1.607, 5.76, -17.203], [-11.188, 3.801, -16.22], [-8.004, 3.764, -16.244], [-4.818, 3.805, -16.214], [-9.583, 1.002, -16.186], [-6.421, 1.006, -16.185], [-14.381, 3.856, -16.095], [-1.625, 3.854, -16.094], [-3.255, 1.013, -16.078], [-12.745, 1.012, -16.078], [0.006, 1.055, -16.059], [-4.942, 2.033, -14.42], [-11.066, 2.036, -14.421], [-14.339, 1.976, -14.345], [-1.659, 1.966, -14.342], [-8.013, 1.947, -14.376], [-7.989, 5.266, -14.116], [-12.535, 4.86, -14.086], [-3.463, 4.857, -14.086], [-0.029, 4.883, -14.06], [-10.048, 2.814, -12.151], [-5.938, 2.819, -12.149], [-14.044, 2.766, -11.943], [-1.942, 2.761, -11.94], [-7.993, 4.379, -11.961], [-12.073, 4.368, -11.883], [-3.909, 4.363, -11.879], [0.01, 4.368, -11.818], [-5.99, 1.294, -10.099], [-10.005, 1.293, -10.098], [-14.012, 1.269, -9.955], [-1.984, 1.268, -9.951], [-7.998, 5.707, -10.006], [-12.014, 5.722, -9.95], [-3.984, 5.723, -9.949], [0.005, 5.712, -9.884], [-9.982, 2.83, -8.042], [-6.017, 2.829, -8.041], [-13.981, 2.868, -7.98], [-2.017, 2.87, -7.979], [-7.999, 4.408, -8.015], [-11.976, 4.396, -7.992], [-4.023, 4.396, -7.992], [-16.002, 4.375, -7.956], [-12.006, 0.0, -6.003], [-14.007, 1.308, -6.003], [-8.004, 0.0, -6.003], [-10.005, 1.308, -6.003], [-4.002, 0.0, -6.003], [-6.003, 1.308, -6.003], [0.0, 0.0, -6.003], [-2.001, 1.308, -6.003], [-12.006, 4.406, -4.002], [-14.007, 2.857, -4.002], [-8.004, 4.406, -4.002], [-10.005, 2.857, -4.002], [-4.002, 4.406, -4.002], [-6.003, 2.857, -4.002], [0.0, 4.406, -4.002], [-2.001, 2.857, -4.002], [-12.006, 0.0, -2.001], [-14.007, 1.308, -2.001], [-8.004, 0.0, -2.001], [-10.005, 1.308, -2.001], [-4.002, 0.0, -2.001], [-6.003, 1.308, -2.001], [0.0, 0.0, -2.001], [-2.001, 1.308, -2.001], [-12.006, 4.406, 0.0], [-14.007, 2.857, 0.0], [-8.004, 4.406, 0.0], [-10.005, 2.857, 0.0], [-4.002, 4.406, 0.0], [-6.003, 2.857, 0.0], [0.0, 4.406, 0.0], [-2.001, 2.857, 0.0], [-12.006, 0.0, 2.001], [-14.007, 1.308, 2.001], [-8.004, 0.0, 2.001], [-10.005, 1.308, 2.001], [-4.002, 0.0, 2.001], [-6.003, 1.308, 2.001], [0.0, 0.0, 2.001], [-2.001, 1.308, 2.001], [-12.006, 4.406, 4.002], [-14.007, 2.857, 4.002], [-8.004, 4.406, 4.002], [-10.005, 2.857, 4.002], [-4.002, 4.406, 4.002], [-6.003, 2.857, 4.002], [0.0, 4.406, 4.002], [-2.001, 2.857, 4.002], [-12.006, 0.0, 6.003], [-14.007, 1.308, 6.003], [-8.004, 0.0, 6.003], [-10.005, 1.308, 6.003], [-4.002, 0.0, 6.003], [-6.003, 1.308, 6.003], [0.0, 0.0, 6.003], [-2.001, 1.308, 6.003], [-11.989, 4.204, 7.718], [-4.044, 4.191, 7.738], [-0.001, 4.37, 7.956], [-1.999, 2.74, 8.065], [-9.915, 2.754, 8.095], [-14.018, 2.73, 8.089], [-6.16, 2.76, 8.253], [-8.031, 4.494, 8.237], [-3.56, 5.555, 9.513], [-12.392, 5.543, 9.531], [0.008, 5.623, 9.953], [-3.152, 2.203, 10.642], [-12.844, 2.182, 10.66], [-9.469, 1.824, 10.668], [-8.128, 4.748, 10.723], [-6.483, 2.071, 11.096], [-0.007, 2.024, 11.153], [-1.824, 4.81, 11.178], [-14.173, 4.812, 11.186], [-4.979, 4.876, 11.236], [-10.998, 4.791, 11.252], [-6.425, 5.939, 12.893], [-0.002, 5.844, 12.936], [-14.46, 2.968, 12.957], [-1.56, 2.97, 12.963], [-4.898, 3.019, 12.943], [-7.97, 2.983, 12.984], [-9.606, 5.814, 13.011], [-11.174, 3.013, 13.024], [-12.754, 5.791, 13.027], [-3.253, 5.78, 13.017], [-14.401, 1.064, 14.092], [-1.612, 1.064, 14.089], [-0.005, 3.924, 14.097], [-6.424, 3.972, 14.094], [-3.228, 3.931, 14.095], [-4.859, 1.087, 14.093], [-12.79, 3.93, 14.116], [-8.015, 1.127, 14.12], [-11.166, 1.08, 14.132], [-9.598, 3.944, 14.14], [-3.22, 2.05, 15.317], [-12.811, 2.038, 15.352], [-0.005, 2.007, 15.357], [-14.416, 4.889, 15.359], [-7.994, 4.921, 15.363], [-1.599, 4.891, 15.361], [-9.599, 2.052, 15.391], [-4.836, 4.896, 15.382], [-6.41, 2.043, 15.398], [-11.192, 4.906, 15.429], [-12.813, 5.863, 16.645], [-11.209, 3.006, 16.648], [-0.01, 5.855, 16.636], [-14.415, 3.001, 16.629], [-3.215, 5.86, 16.627], [-1.616, 2.997, 16.62], [-6.41, 5.872, 16.646], [-4.809, 3.006, 16.634], [-9.597, 5.869, 16.655], [-8.003, 3.024, 16.649], [-0.013, 3.967, 17.892], [-14.411, 1.112, 17.892], [-3.215, 3.967, 17.896], [-1.623, 1.114, 17.89], [-6.404, 3.977, 17.914], [-4.804, 1.116, 17.904], [-9.598, 3.974, 17.92], [-8.002, 1.116, 17.917], [-12.812, 3.969, 17.906], [-11.207, 1.123, 17.914], [-14.419, 4.937, 19.129], [-12.809, 2.078, 19.131], [-1.622, 4.937, 19.13], [-0.019, 2.075, 19.122], [-4.812, 4.939, 19.147], [-3.219, 2.077, 19.136], [-7.998, 4.939, 19.154], [-6.404, 2.08, 19.149], [-11.202, 4.939, 19.14], [-9.596, 2.079, 19.145], [-1.619, 3.036, 20.356], [-0.017, 5.907, 20.355], [-4.813, 3.045, 20.382], [-3.216, 5.908, 20.377], [-7.998, 3.046, 20.386], [-6.405, 5.912, 20.399], [-11.2, 3.036, 20.363], [-9.599, 5.91, 20.384], [-14.417, 3.034, 20.34], [-12.807, 5.905, 20.358], [-0.024, 3.999, 21.599], [-14.417, 1.142, 21.611], [-3.23, 4.014, 21.64], [-1.628, 1.154, 21.633], [-6.408, 4.02, 21.673], [-4.821, 1.16, 21.676], [-9.589, 4.013, 21.644], [-7.995, 1.159, 21.678], [-12.8, 3.998, 21.601], [-11.193, 1.152, 21.636]]}, "structure_relaxed_in_r2scan": {"lattice_angstrom": [[0.0, 5.714, 0.0], [-16.008, 0.0, 0.0], [-6.405, -2.768, 41.597]], "species": ["Ta", "Ta", "Ta", "Ta", "Ta", "Ta", "Ta", "Ta", "Ta", "Ta", "C", "C", "C", "C", "C", "C", "C", "C", "C", "C", "Ta", "Ta", "Ta", "Ta", "Ta", "Ta", "Ta", "Ta", "Ta", "Ta", "P", "P", "P", "P", "P", "Ga", "Ga", "Ga", "Ga", "In", "In", "In", "In", "P", "P", "P", "P", "P", "P", "P", "P", "Ga", "Ga", "Ga", "Ga", "In", "In", "In", "In", "P", "P", "P", "P", "Ga", "P", "Ga", "P", "Ga", "P", "Ga", "P", "P", "In", "P", "In", "P", "In", "P", "In", "Ga", "P", "Ga", "P", "Ga", "P", "Ga", "P", "P", "In", "P", "In", "P", "In", "P", "In", "Ga", "P", "Ga", "P", "Ga", "P", "Ga", "P", "P", "In", "P", "In", "P", "In", "P", "In", "Ga", "P", "Ga", "P", "Ga", "P", "Ga", "P", "P", "P", "P", "In", "In", "In", "In", "P", "Ga", "Ga", "Ga", "In", "In", "In", "Ga", "P", "P", "P", "P", "P", "P", "Ta", "Ta", "Ta", "Ta", "Ta", "Ta", "Ta", "Ta", "Ta", "Ta", "C", "C", "C", "C", "C", "C", "C", "C", "C", "C", "Ta", "Ta", "Ta", "Ta", "Ta", "Ta", "Ta", "Ta", "Ta", "Ta", "C", "C", "C", "C", "C", "C", "C", "C", "C", "C", "Ta", "Ta", "Ta", "Ta", "Ta", "Ta", "Ta", "Ta", "Ta", "Ta", "C", "C", "C", "C", "C", "C", "C", "C", "C", "C", "Ta", "Ta", "Ta", "Ta", "Ta", "Ta", "Ta", "Ta", "Ta", "Ta", "C", "C", "C", "C", "C", "C", "C", "C", "C", "C"], "cartesian_positions_angstrom": [[-8.012, 1.915, -18.646], [-11.21, 1.91, -18.605], [-4.816, 1.916, -18.6], [-9.616, 4.737, -18.6], [-6.406, 4.735, -18.578], [-12.81, 4.79, -18.569], [-3.209, 4.792, -18.571], [-0.007, 4.797, -18.537], [-14.41, 1.933, -18.538], [-1.613, 1.929, -18.519], [-9.61, 2.849, -17.386], [-6.412, 2.852, -17.377], [-8.013, 5.716, -17.376], [-11.207, 5.727, -17.333], [-4.818, 5.727, -17.325], [-12.794, 2.891, -17.325], [-3.226, 2.889, -17.321], [-0.006, 2.917, -17.296], [-14.401, 5.772, -17.265], [-1.615, 5.768, -17.261], [-11.202, 3.779, -16.237], [-8.015, 3.754, -16.253], [-4.807, 3.779, -16.229], [-9.603, 1.02, -16.208], [-6.429, 1.034, -16.206], [-14.396, 3.837, -16.168], [-1.625, 3.835, -16.162], [-3.257, 1.037, -16.107], [-12.765, 1.046, -16.109], [0.005, 1.115, -16.076], [-4.959, 2.054, -14.431], [-11.063, 2.061, -14.43], [-14.346, 2.039, -14.388], [-1.668, 2.006, -14.38], [-8.019, 1.971, -14.411], [-7.995, 5.299, -14.129], [-12.59, 4.921, -14.123], [-3.34, 4.9, -14.123], [-0.06, 4.902, -14.106], [-10.066, 2.827, -12.144], [-5.929, 2.829, -12.145], [-14.058, 2.759, -11.951], [-1.942, 2.747, -11.942], [-7.999, 4.375, -11.969], [-12.094, 4.385, -11.921], [-3.899, 4.382, -11.928], [0.001, 4.372, -11.851], [-5.987, 1.3, -10.094], [-10.012, 1.3, -10.092], [-14.02, 1.269, -9.95], [-1.983, 1.263, -9.942], [-7.999, 5.712, -10.024], [-12.021, 5.719, -9.973], [-3.98, 5.712, -9.976], [0.003, 5.698, -9.907], [-9.988, 2.833, -8.047], [-6.015, 2.831, -8.048], [-13.987, 2.868, -7.989], [-2.017, 2.869, -7.988], [-8.001, 4.413, -8.015], [-11.983, 4.401, -7.994], [-4.022, 4.399, -7.994], [-16.006, 4.378, -7.957], [-12.006, 0.0, -6.003], [-14.007, 1.308, -6.003], [-8.004, 0.0, -6.003], [-10.005, 1.308, -6.003], [-4.002, 0.0, -6.003], [-6.003, 1.308, -6.003], [0.0, 0.0, -6.003], [-2.001, 1.308, -6.003], [-12.006, 4.406, -4.002], [-14.007, 2.857, -4.002], [-8.004, 4.406, -4.002], [-10.005, 2.857, -4.002], [-4.002, 4.406, -4.002], [-6.003, 2.857, -4.002], [0.0, 4.406, -4.002], [-2.001, 2.857, -4.002], [-12.006, 0.0, -2.001], [-14.007, 1.308, -2.001], [-8.004, 0.0, -2.001], [-10.005, 1.308, -2.001], [-4.002, 0.0, -2.001], [-6.003, 1.308, -2.001], [0.0, 0.0, -2.001], [-2.001, 1.308, -2.001], [-12.006, 4.406, 0.0], [-14.007, 2.857, 0.0], [-8.004, 4.406, 0.0], [-10.005, 2.857, 0.0], [-4.002, 4.406, 0.0], [-6.003, 2.857, 0.0], [0.0, 4.406, 0.0], [-2.001, 2.857, 0.0], [-12.006, 0.0, 2.001], [-14.007, 1.308, 2.001], [-8.004, 0.0, 2.001], [-10.005, 1.308, 2.001], [-4.002, 0.0, 2.001], [-6.003, 1.308, 2.001], [0.0, 0.0, 2.001], [-2.001, 1.308, 2.001], [-12.006, 4.406, 4.002], [-14.007, 2.857, 4.002], [-8.004, 4.406, 4.002], [-10.005, 2.857, 4.002], [-4.002, 4.406, 4.002], [-6.003, 2.857, 4.002], [0.0, 4.406, 4.002], [-2.001, 2.857, 4.002], [-12.006, 0.0, 6.003], [-14.007, 1.308, 6.003], [-8.004, 0.0, 6.003], [-10.005, 1.308, 6.003], [-4.002, 0.0, 6.003], [-6.003, 1.308, 6.003], [0.0, 0.0, 6.003], [-2.001, 1.308, 6.003], [-11.986, 4.179, 7.684], [-4.045, 4.17, 7.722], [0.007, 4.429, 7.969], [-1.957, 2.773, 8.077], [-9.89, 2.768, 8.088], [-14.044, 2.752, 8.097], [-6.127, 2.704, 8.284], [-7.984, 4.488, 8.243], [-3.642, 5.593, 9.472], [-12.321, 5.573, 9.475], [0.001, 5.726, 9.936], [-3.114, 2.184, 10.622], [-12.906, 2.153, 10.64], [-9.641, 1.836, 10.678], [-8.129, 4.815, 10.716], [-6.431, 2.067, 11.107], [-0.011, 2.078, 11.172], [-1.845, 4.848, 11.138], [-14.161, 4.856, 11.149], [-4.93, 4.88, 11.263], [-11.065, 4.747, 11.254], [-6.382, 5.958, 12.884], [-0.006, 5.881, 12.863], [-14.486, 3.002, 12.938], [-1.554, 3.004, 12.945], [-4.913, 3.053, 12.936], [-7.965, 2.927, 12.962], [-9.633, 5.785, 12.985], [-11.166, 3.018, 13.025], [-12.746, 5.752, 13.005], [-3.263, 5.771, 12.994], [-14.425, 1.076, 14.079], [-1.602, 1.083, 14.083], [-0.007, 3.931, 14.108], [-6.434, 3.956, 14.118], [-3.221, 3.926, 14.094], [-4.85, 1.1, 14.095], [-12.802, 3.899, 14.111], [-8.028, 1.106, 14.118], [-11.172, 1.085, 14.122], [-9.576, 3.92, 14.145], [-3.232, 2.064, 15.282], [-12.822, 2.049, 15.313], [-0.022, 2.008, 15.374], [-14.402, 4.863, 15.318], [-8.002, 4.92, 15.308], [-1.597, 4.885, 15.328], [-9.604, 2.056, 15.402], [-4.825, 4.892, 15.377], [-6.412, 2.024, 15.407], [-11.199, 4.89, 15.406], [-12.809, 5.827, 16.649], [-11.211, 2.971, 16.672], [-0.013, 5.826, 16.632], [-14.415, 2.965, 16.647], [-3.215, 5.829, 16.643], [-1.621, 2.968, 16.644], [-6.417, 5.84, 16.665], [-4.809, 2.979, 16.655], [-9.599, 5.839, 16.673], [-8.003, 2.989, 16.665], [-0.0, 3.929, 17.929], [-14.414, 1.053, 17.924], [-3.198, 3.896, 17.941], [-1.64, 1.056, 17.945], [-6.416, 3.935, 17.956], [-4.812, 1.069, 17.964], [-9.6, 3.923, 17.963], [-7.999, 1.034, 17.99], [-12.814, 3.885, 17.947], [-11.218, 1.064, 17.955], [-14.413, 4.871, 19.169], [-12.819, 2.019, 19.179], [-1.62, 4.869, 19.173], [-0.01, 2.019, 19.167], [-4.814, 4.883, 19.193], [-3.216, 2.026, 19.19], [-8.005, 4.878, 19.213], [-6.407, 2.03, 19.198], [-11.204, 4.874, 19.188], [-9.605, 2.023, 19.195], [-1.615, 2.969, 20.413], [-0.021, 5.829, 20.398], [-4.808, 2.972, 20.428], [-3.22, 5.862, 20.425], [-7.998, 2.99, 20.433], [-6.422, 5.858, 20.465], [-11.208, 2.966, 20.432], [-9.596, 5.847, 20.444], [-14.411, 2.946, 20.417], [-12.811, 5.848, 20.392], [-0.016, 3.908, 21.697], [-14.418, 1.051, 21.688], [-3.224, 3.914, 21.729], [-1.617, 1.065, 21.704], [-6.408, 3.93, 21.759], [-4.814, 1.078, 21.743], [-9.599, 3.913, 21.739], [-8.006, 1.078, 21.749], [-12.807, 3.908, 21.7], [-11.208, 1.064, 21.709]]}}, {"contact_face": "(111)", "contact_strains_percent": [4.5, -4.9], "area_angstrom2": 68.6, "formula": "C40Ga24In21P49Ta48", "electron_barrier_eV": 0.48, "hole_barrier_eV": 1.26, "interface_energy_J_per_m2": 0.99, "k_mesh": [6, 2, 1], "largest_force_eV_per_angstrom": 0.104, "relaxation_settled": true, "thickest_mixed_layer_angstrom": 0.0, "contact_atoms": 88, "contact_atoms_over_3.6_angstrom_from_the_semiconductors": 58, "structure_from_the_learned_potential": {"lattice_angstrom": [[0.0, 5.714, 0.0], [-12.006, 0.0, 0.0], [-1.015, 0.421, 45.166]], "species": ["Ta", "Ta", "Ta", "Ta", "Ta", "Ta", "Ta", "Ta", "C", "C", "C", "C", "C", "C", "C", "C", "Ta", "Ta", "Ta", "Ta", "Ta", "Ta", "Ta", "Ta", "P", "P", "P", "P", "P", "Ga", "Ga", "Ga", "In", "In", "In", "P", "P", "P", "P", "P", "P", "Ga", "Ga", "Ga", "In", "In", "In", "P", "P", "P", "Ga", "P", "Ga", "P", "Ga", "P", "P", "In", "P", "In", "P", "In", "Ga", "P", "Ga", "P", "Ga", "P", "P", "In", "P", "In", "P", "In", "Ga", "P", "Ga", "P", "Ga", "P", "P", "In", "P", "In", "P", "In", "Ga", "P", "Ga", "P", "Ga", "P", "P", "P", "P", "In", "In", "In", "Ga", "Ga", "Ga", "P", "P", "P", "P", "P", "P", "In", "In", "In", "Ga", "Ga", "Ga", "P", "P", "P", "P", "P", "Ta", "Ta", "Ta", "Ta", "Ta", "Ta", "Ta", "Ta", "C", "C", "C", "C", "C", "C", "C", "C", "Ta", "Ta", "Ta", "Ta", "Ta", "Ta", "Ta", "Ta", "C", "C", "C", "C", "C", "C", "C", "C", "Ta", "Ta", "Ta", "Ta", "Ta", "Ta", "Ta", "Ta", "C", "C", "C", "C", "C", "C", "C", "C", "Ta", "Ta", "Ta", "Ta", "Ta", "Ta", "Ta", "Ta", "C", "C", "C", "C", "C", "C", "C", "C"], "cartesian_positions_angstrom": [[-5.992, 4.842, -18.77], [-7.505, 1.95, -18.746], [-4.475, 1.956, -18.749], [-2.969, 4.816, -18.717], [-9.013, 4.804, -18.709], [-10.513, 1.938, -18.696], [-1.472, 1.944, -18.698], [0.011, 4.812, -18.671], [-5.993, 2.948, -17.486], [-7.506, 5.798, -17.457], [-4.475, 5.806, -17.46], [-2.965, 2.923, -17.418], [-9.018, 2.912, -17.414], [-10.508, 5.796, -17.382], [-1.479, 5.805, -17.384], [0.007, 2.952, -17.355], [-4.526, 3.915, -16.297], [-7.461, 3.911, -16.283], [-5.991, 1.06, -16.277], [-8.988, 1.084, -16.22], [-2.992, 1.097, -16.214], [-1.52, 3.949, -16.176], [-10.466, 3.937, -16.175], [0.011, 1.12, -16.146], [-5.997, 4.966, -14.512], [-7.479, 2.082, -14.466], [-4.525, 2.085, -14.468], [-1.552, 2.125, -14.396], [-10.43, 2.09, -14.386], [-8.804, 4.858, -14.113], [-11.958, 4.917, -14.1], [-3.316, 4.929, -14.11], [-5.998, 2.853, -12.254], [-1.907, 2.789, -11.929], [-10.066, 2.773, -11.913], [-8.103, 4.358, -11.916], [-3.884, 4.352, -11.904], [-11.982, 4.427, -11.845], [-5.999, 1.299, -10.164], [-1.981, 1.273, -9.96], [-10.012, 1.265, -9.946], [-3.988, 5.72, -9.988], [-8.009, 5.712, -9.985], [0.004, 5.721, -9.873], [-5.997, 2.798, -8.072], [-9.972, 2.875, -7.98], [-2.026, 2.872, -7.983], [-4.03, 4.405, -8.009], [-7.965, 4.401, -8.005], [0.003, 4.371, -7.957], [-8.004, 0.0, -6.003], [-10.005, 1.308, -6.003], [-4.002, 0.0, -6.003], [-6.003, 1.308, -6.003], [0.0, 0.0, -6.003], [-2.001, 1.308, -6.003], [-8.004, 4.406, -4.002], [-10.005, 2.857, -4.002], [-4.002, 4.406, -4.002], [-6.003, 2.857, -4.002], [0.0, 4.406, -4.002], [-2.001, 2.857, -4.002], [-8.004, 0.0, -2.001], [-10.005, 1.308, -2.001], [-4.002, 0.0, -2.001], [-6.003, 1.308, -2.001], [0.0, 0.0, -2.001], [-2.001, 1.308, -2.001], [-8.004, 4.406, 0.0], [-10.005, 2.857, 0.0], [-4.002, 4.406, 0.0], [-6.003, 2.857, 0.0], [0.0, 4.406, 0.0], [-2.001, 2.857, 0.0], [-8.004, 0.0, 2.001], [-10.005, 1.308, 2.001], [-4.002, 0.0, 2.001], [-6.003, 1.308, 2.001], [0.0, 0.0, 2.001], [-2.001, 1.308, 2.001], [-8.004, 4.406, 4.002], [-10.005, 2.857, 4.002], [-4.002, 4.406, 4.002], [-6.003, 2.857, 4.002], [0.0, 4.406, 4.002], [-2.001, 2.857, 4.002], [-8.004, 0.0, 6.003], [-10.005, 1.308, 6.003], [-4.002, 0.0, 6.003], [-6.003, 1.308, 6.003], [0.0, 0.0, 6.003], [-2.001, 1.308, 6.003], [-4.005, 4.371, 7.956], [-8.04, 4.4, 8.0], [-11.976, 4.4, 8.001], [-1.976, 2.869, 7.988], [-6.034, 2.868, 7.988], [-10.009, 2.796, 8.073], [-4.01, 5.717, 9.876], [-8.018, 5.701, 9.983], [-12.006, 5.7, 9.986], [-2.011, 1.256, 9.957], [-6.007, 1.26, 9.96], [-10.011, 1.304, 10.166], [-4.006, 4.394, 11.824], [-7.912, 4.332, 11.903], [-0.106, 4.33, 11.908], [-2.076, 2.77, 11.928], [-5.94, 2.776, 11.932], [-10.014, 2.818, 12.306], [-7.314, 5.274, 13.975], [-0.726, 5.229, 13.993], [-3.992, 5.003, 14.039], [-2.485, 1.987, 14.351], [-5.527, 1.98, 14.349], [-8.422, 1.878, 14.382], [-11.611, 1.866, 14.384], [-10.011, 4.8, 14.51], [-2.48, 5.865, 16.123], [-5.534, 5.863, 16.122], [-4.006, 2.977, 16.132], [-10.011, 2.927, 16.189], [-7.005, 2.958, 16.189], [-1.008, 2.962, 16.197], [-11.474, 5.825, 16.268], [-8.551, 5.827, 16.269], [-4.008, 1.13, 17.323], [-5.499, 3.991, 17.345], [-2.514, 3.989, 17.35], [-6.988, 1.142, 17.38], [-1.025, 1.14, 17.386], [-8.511, 3.94, 17.404], [-11.509, 3.938, 17.409], [-10.011, 1.084, 17.458], [-4.005, 4.976, 18.622], [-6.991, 4.959, 18.665], [-1.019, 4.954, 18.671], [-2.521, 2.115, 18.673], [-5.491, 2.121, 18.67], [-8.5, 2.097, 18.708], [-11.517, 2.092, 18.712], [-10.008, 4.904, 18.725], [-5.499, 0.256, 19.958], [-4.007, 3.122, 19.968], [-8.499, 0.225, 19.989], [-6.997, 3.106, 19.977], [-11.518, 0.218, 19.993], [-10.009, 3.069, 20.008], [-2.513, 0.25, 19.962], [-1.016, 3.096, 19.982], [-8.503, 4.09, 21.293], [-7.003, 1.241, 21.281], [-11.514, 4.08, 21.298], [-10.009, 1.217, 21.296], [-2.508, 4.1, 21.278], [-1.007, 1.227, 21.289], [-5.502, 4.11, 21.273], [-4.004, 1.242, 21.274], [-7.005, 5.105, 22.56], [-5.502, 2.253, 22.555], [-10.012, 5.079, 22.573], [-8.508, 2.234, 22.567], [-1.007, 5.084, 22.568], [-11.514, 2.219, 22.574], [-4.003, 5.104, 22.558], [-2.505, 2.238, 22.562], [-10.013, 3.23, 23.849], [-8.511, 0.38, 23.839], [-1.005, 3.232, 23.851], [-11.515, 0.365, 23.854], [-3.999, 3.248, 23.836], [-2.5, 0.378, 23.846], [-7.004, 3.25, 23.834], [-5.499, 0.392, 23.831], [-8.518, 4.24, 25.142], [-7.006, 1.397, 25.128], [-11.522, 4.218, 25.169], [-10.025, 1.366, 25.154], [-2.493, 4.227, 25.163], [-1.005, 1.36, 25.159], [-5.494, 4.251, 25.137], [-3.989, 1.381, 25.144]]}, "structure_relaxed_in_r2scan": {"lattice_angstrom": [[0.0, 5.714, 0.0], [-12.006, 0.0, 0.0], [-1.01, 0.348, 45.217]], "species": ["Ta", "Ta", "Ta", "Ta", "Ta", "Ta", "Ta", "Ta", "C", "C", "C", "C", "C", "C", "C", "C", "Ta", "Ta", "Ta", "Ta", "Ta", "Ta", "Ta", "Ta", "P", "P", "P", "P", "P", "Ga", "Ga", "Ga", "In", "In", "In", "P", "P", "P", "P", "P", "P", "Ga", "Ga", "Ga", "In", "In", "In", "P", "P", "P", "Ga", "P", "Ga", "P", "Ga", "P", "P", "In", "P", "In", "P", "In", "Ga", "P", "Ga", "P", "Ga", "P", "P", "In", "P", "In", "P", "In", "Ga", "P", "Ga", "P", "Ga", "P", "P", "In", "P", "In", "P", "In", "Ga", "P", "Ga", "P", "Ga", "P", "P", "P", "P", "In", "In", "In", "Ga", "Ga", "Ga", "P", "P", "P", "P", "P", "P", "In", "In", "In", "Ga", "Ga", "Ga", "P", "P", "P", "P", "P", "Ta", "Ta", "Ta", "Ta", "Ta", "Ta", "Ta", "Ta", "C", "C", "C", "C", "C", "C", "C", "C", "Ta", "Ta", "Ta", "Ta", "Ta", "Ta", "Ta", "Ta", "C", "C", "C", "C", "C", "C", "C", "C", "Ta", "Ta", "Ta", "Ta", "Ta", "Ta", "Ta", "Ta", "C", "C", "C", "C", "C", "C", "C", "C", "Ta", "Ta", "Ta", "Ta", "Ta", "Ta", "Ta", "Ta", "C", "C", "C", "C", "C", "C", "C", "C"], "cartesian_positions_angstrom": [[-5.989, 4.714, -18.751], [-7.503, 1.871, -18.728], [-4.484, 1.866, -18.729], [-2.988, 4.708, -18.715], [-8.997, 4.709, -18.716], [-10.516, 1.864, -18.716], [-1.472, 1.865, -18.724], [0.008, 4.765, -18.727], [-5.993, 2.843, -17.483], [-7.517, 5.698, -17.46], [-4.467, 5.702, -17.456], [-2.972, 2.848, -17.469], [-9.017, 2.845, -17.466], [-10.495, 5.735, -17.418], [-1.491, 5.741, -17.418], [0.01, 2.876, -17.434], [-4.526, 3.76, -16.278], [-7.458, 3.752, -16.277], [-5.993, 0.906, -16.26], [-9.032, 1.056, -16.235], [-2.955, 1.062, -16.235], [-1.49, 3.826, -16.278], [-10.492, 3.824, -16.276], [0.009, 1.031, -16.159], [-5.998, 4.738, -14.522], [-7.443, 1.904, -14.425], [-4.546, 1.904, -14.421], [-1.531, 2.139, -14.439], [-10.461, 2.13, -14.436], [-8.452, 5.147, -14.072], [-11.992, 4.865, -14.166], [-3.559, 5.163, -14.065], [-5.999, 2.907, -12.222], [-1.91, 2.773, -11.964], [-10.091, 2.769, -11.962], [-8.133, 4.362, -11.883], [-3.869, 4.364, -11.881], [-12.001, 4.427, -11.886], [-6.002, 1.326, -10.147], [-1.987, 1.287, -9.957], [-10.015, 1.285, -9.955], [-3.992, 5.732, -9.979], [-8.01, 5.732, -9.98], [0.001, 5.724, -9.917], [-6.002, 2.814, -8.067], [-9.988, 2.878, -7.991], [-2.017, 2.878, -7.992], [-4.026, 4.41, -7.997], [-7.979, 4.409, -7.997], [0.0, 4.391, -7.966], [-8.004, 0.0, -6.003], [-10.005, 1.308, -6.003], [-4.002, 0.0, -6.003], [-6.003, 1.308, -6.003], [0.0, 0.0, -6.003], [-2.001, 1.308, -6.003], [-8.004, 4.406, -4.002], [-10.005, 2.857, -4.002], [-4.002, 4.406, -4.002], [-6.003, 2.857, -4.002], [0.0, 4.406, -4.002], [-2.001, 2.857, -4.002], [-8.004, 0.0, -2.001], [-10.005, 1.308, -2.001], [-4.002, 0.0, -2.001], [-6.003, 1.308, -2.001], [0.0, 0.0, -2.001], [-2.001, 1.308, -2.001], [-8.004, 4.406, 0.0], [-10.005, 2.857, 0.0], [-4.002, 4.406, 0.0], [-6.003, 2.857, 0.0], [0.0, 4.406, 0.0], [-2.001, 2.857, 0.0], [-8.004, 0.0, 2.001], [-10.005, 1.308, 2.001], [-4.002, 0.0, 2.001], [-6.003, 1.308, 2.001], [0.0, 0.0, 2.001], [-2.001, 1.308, 2.001], [-8.004, 4.406, 4.002], [-10.005, 2.857, 4.002], [-4.002, 4.406, 4.002], [-6.003, 2.857, 4.002], [0.0, 4.406, 4.002], [-2.001, 2.857, 4.002], [-8.004, 0.0, 6.003], [-10.005, 1.308, 6.003], [-4.002, 0.0, 6.003], [-6.003, 1.308, 6.003], [0.0, 0.0, 6.003], [-2.001, 1.308, 6.003], [-4.004, 4.374, 7.95], [-8.037, 4.412, 8.003], [-11.976, 4.412, 8.003], [-1.975, 2.877, 7.989], [-6.033, 2.877, 7.99], [-10.007, 2.807, 8.078], [-4.004, 5.718, 9.88], [-8.011, 5.723, 9.996], [-12.004, 5.724, 9.995], [-2.013, 1.274, 9.949], [-5.996, 1.272, 9.949], [-10.008, 1.333, 10.175], [-4.008, 4.428, 11.844], [-7.89, 4.353, 11.913], [-0.124, 4.357, 11.912], [-2.092, 2.783, 11.927], [-5.922, 2.78, 11.928], [-10.012, 2.885, 12.307], [-7.324, 5.243, 14.006], [-0.692, 5.244, 14.004], [-4.0, 5.087, 14.067], [-2.479, 2.048, 14.369], [-5.519, 2.046, 14.366], [-8.431, 1.946, 14.388], [-11.584, 1.948, 14.388], [-10.006, 4.886, 14.487], [-2.49, 5.944, 16.175], [-5.518, 5.947, 16.173], [-4.005, 3.028, 16.136], [-10.006, 2.993, 16.136], [-6.988, 2.984, 16.193], [-1.019, 2.985, 16.196], [-11.463, 5.89, 16.269], [-8.557, 5.894, 16.27], [-4.004, 1.185, 17.362], [-5.501, 4.025, 17.363], [-2.508, 4.02, 17.362], [-6.99, 1.187, 17.401], [-1.015, 1.189, 17.403], [-8.503, 3.975, 17.402], [-11.512, 3.972, 17.4], [-10.008, 1.148, 17.451], [-4.0, 5.019, 18.623], [-6.996, 5.026, 18.65], [-1.013, 5.025, 18.653], [-2.518, 2.158, 18.668], [-5.488, 2.156, 18.668], [-8.502, 2.124, 18.682], [-11.507, 2.125, 18.683], [-10.012, 4.962, 18.706], [-5.502, 0.242, 19.979], [-4.002, 3.124, 19.986], [-8.5, 0.222, 20.001], [-6.996, 3.098, 19.984], [-11.513, 0.221, 20.004], [-10.008, 3.076, 19.998], [-2.504, 0.242, 19.983], [-1.012, 3.094, 19.987], [-8.51, 4.062, 21.314], [-7.003, 1.185, 21.332], [-11.511, 4.048, 21.332], [-10.008, 1.179, 21.324], [-2.501, 4.058, 21.319], [-1.0, 1.188, 21.319], [-5.504, 4.063, 21.31], [-4.001, 1.193, 21.303], [-7.001, 5.035, 22.579], [-5.504, 2.188, 22.572], [-10.007, 5.032, 22.588], [-8.505, 2.179, 22.583], [-1.005, 5.027, 22.592], [-11.505, 2.18, 22.582], [-4.002, 5.047, 22.572], [-2.503, 2.186, 22.573], [-10.007, 3.164, 23.844], [-8.495, 0.297, 23.844], [-1.003, 3.15, 23.864], [-11.511, 0.314, 23.838], [-4.005, 3.175, 23.84], [-2.501, 0.321, 23.833], [-7.002, 3.178, 23.835], [-5.502, 0.316, 23.833], [-8.51, 4.124, 25.166], [-7.002, 1.273, 25.172], [-11.51, 4.128, 25.176], [-10.013, 1.26, 25.176], [-2.499, 4.132, 25.17], [-1.002, 1.25, 25.165], [-5.497, 4.126, 25.162], [-3.994, 1.267, 25.168]]}}, {"contact_face": "(111)", "contact_strains_percent": [1.7, -5.2], "area_angstrom2": 91.5, "formula": "C55Ga31In28P64Ta66", "electron_barrier_eV": 0.43, "hole_barrier_eV": 1.31, "interface_energy_J_per_m2": 1.02, "k_mesh": [4, 2, 1], "largest_force_eV_per_angstrom": 0.079, "relaxation_settled": true, "thickest_mixed_layer_angstrom": 0.0, "contact_atoms": 121, "contact_atoms_over_3.6_angstrom_from_the_semiconductors": 80, "structure_from_the_learned_potential": {"lattice_angstrom": [[8.004, 0.0, 0.0], [0.0, 11.427, 0.0], [0.425, 4.965, 45.416]], "species": ["Ta", "Ta", "Ta", "Ta", "Ta", "Ta", "Ta", "Ta", "Ta", "Ta", "Ta", "C", "C", "C", "C", "C", "C", "C", "C", "C", "C", "C", "Ta", "Ta", "Ta", "Ta", "Ta", "Ta", "Ta", "Ta", "Ta", "Ta", "Ta", "P", "P", "P", "P", "P", "P", "Ga", "Ga", "Ga", "Ga", "In", "In", "In", "P", "In", "P", "P", "P", "P", "P", "P", "Ga", "Ga", "P", "Ga", "Ga", "In", "In", "In", "In", "P", "P", "P", "P", "Ga", "P", "Ga", "P", "Ga", "P", "Ga", "P", "P", "In", "P", "In", "P", "In", "P", "In", "Ga", "P", "Ga", "P", "Ga", "P", "Ga", "P", "P", "In", "P", "In", "P", "In", "P", "In", "Ga", "P", "Ga", "P", "Ga", "P", "Ga", "P", "P", "In", "P", "In", "P", "In", "P", "In", "Ga", "P", "Ga", "P", "Ga", "P", "Ga", "P", "P", "P", "P", "P", "In", "In", "In", "In", "Ga", "Ga", "Ga", "Ga", "P", "P", "P", "P", "P", "P", "P", "In", "In", "In", "P", "In", "Ga", "Ga", "Ga", "P", "P", "P", "P", "P", "P", "Ta", "Ta", "Ta", "Ta", "Ta", "Ta", "Ta", "Ta", "Ta", "Ta", "Ta", "C", "C", "C", "C", "C", "C", "C", "C", "C", "C", "C", "Ta", "Ta", "Ta", "Ta", "Ta", "Ta", "Ta", "Ta", "Ta", "Ta", "Ta", "C", "C", "C", "C", "C", "C", "C", "C", "C", "C", "C", "Ta", "Ta", "Ta", "Ta", "Ta", "Ta", "Ta", "Ta", "Ta", "Ta", "Ta", "C", "C", "C", "C", "C", "C", "C", "C", "C", "C", "C", "Ta", "Ta", "Ta", "Ta", "Ta", "Ta", "Ta", "Ta", "Ta", "Ta", "Ta", "C", "C", "C", "C", "C", "C", "C", "C", "C", "C", "C"], "cartesian_positions_angstrom": [[7.631, 8.491, -18.866], [3.246, 1.199, -18.842], [1.807, 6.381, -18.851], [5.434, 10.545, -18.844], [4.703, 7.404, -18.838], [2.529, 9.513, -18.832], [0.348, 11.602, -18.82], [6.872, 5.33, -18.813], [6.171, 2.251, -18.807], [1.045, 3.26, -18.8], [4.011, 4.313, -18.793], [5.887, 8.796, -17.597], [0.079, 6.774, -17.586], [2.259, 4.656, -17.563], [3.71, 10.886, -17.552], [2.983, 7.758, -17.555], [0.823, 9.866, -17.526], [1.507, 1.521, -17.514], [6.638, 0.52, -17.492], [4.447, 2.593, -17.472], [5.167, 5.678, -17.46], [7.342, 3.593, -17.447], [7.09, 10.164, -16.363], [4.9, 0.853, -16.354], [0.552, 5.076, -16.33], [6.376, 7.122, -16.311], [2.649, 2.913, -16.288], [2.019, 11.257, -16.278], [1.278, 8.11, -16.278], [4.175, 9.156, -16.263], [3.402, 6.017, -16.248], [5.668, 3.93, -16.179], [7.792, 1.843, -16.142], [5.965, 8.88, -14.544], [2.094, 4.583, -14.496], [3.012, 7.817, -14.469], [0.034, 6.976, -14.419], [5.849, 2.017, -14.393], [1.664, 1.526, -14.326], [0.21, 10.994, -14.136], [3.9, 10.963, -14.124], [7.229, 4.787, -14.025], [4.428, 5.062, -13.967], [2.126, 8.522, -12.153], [1.977, 2.86, -12.085], [6.037, 8.78, -12.004], [0.154, 10.164, -11.949], [5.932, 2.563, -11.88], [3.99, 10.268, -11.889], [7.841, 4.191, -11.848], [4.081, 4.267, -11.794], [1.994, 6.984, -10.128], [5.995, 7.066, -10.122], [2.016, 1.361, -9.99], [7.959, 5.713, -10.034], [4.015, 5.729, -9.958], [6.033, 1.147, -9.877], [0.107, 11.402, -9.919], [3.952, 11.449, -9.869], [1.997, 8.499, -8.047], [6.008, 8.552, -8.024], [6.026, 2.867, -7.994], [1.999, 2.896, -7.984], [8.001, 4.445, -8.016], [4.023, 4.419, -7.988], [0.027, 10.069, -7.977], [3.978, 10.062, -7.971], [8.004, 0.0, -6.003], [6.003, 7.021, -6.003], [8.004, 5.714, -6.003], [6.003, 1.308, -6.003], [4.002, 0.0, -6.003], [2.001, 7.021, -6.003], [4.002, 5.714, -6.003], [2.001, 1.308, -6.003], [8.004, 10.119, -4.002], [6.003, 8.57, -4.002], [8.004, 4.406, -4.002], [6.003, 2.857, -4.002], [4.002, 10.119, -4.002], [2.001, 8.57, -4.002], [4.002, 4.406, -4.002], [2.001, 2.857, -4.002], [8.004, 0.0, -2.001], [6.003, 7.021, -2.001], [8.004, 5.714, -2.001], [6.003, 1.308, -2.001], [4.002, 0.0, -2.001], [2.001, 7.021, -2.001], [4.002, 5.714, -2.001], [2.001, 1.308, -2.001], [8.004, 10.119, 0.0], [6.003, 8.57, 0.0], [8.004, 4.406, 0.0], [6.003, 2.857, 0.0], [4.002, 10.119, 0.0], [2.001, 8.57, 0.0], [4.002, 4.406, 0.0], [2.001, 2.857, 0.0], [8.004, 0.0, 2.001], [6.003, 7.021, 2.001], [8.004, 5.714, 2.001], [6.003, 1.308, 2.001], [4.002, 0.0, 2.001], [2.001, 7.021, 2.001], [4.002, 5.714, 2.001], [2.001, 1.308, 2.001], [8.004, 10.119, 4.002], [6.003, 8.57, 4.002], [8.004, 4.406, 4.002], [6.003, 2.857, 4.002], [4.002, 10.119, 4.002], [2.001, 8.57, 4.002], [4.002, 4.406, 4.002], [2.001, 2.857, 4.002], [8.004, 0.0, 6.003], [6.003, 7.021, 6.003], [8.004, 5.714, 6.003], [6.003, 1.308, 6.003], [4.002, 0.0, 6.003], [2.001, 7.021, 6.003], [4.002, 5.714, 6.003], [2.001, 1.308, 6.003], [0.006, 4.37, 7.966], [4.028, 10.104, 7.978], [3.986, 4.382, 7.981], [7.983, 10.137, 8.049], [1.99, 8.606, 7.979], [5.999, 2.842, 8.017], [6.016, 8.551, 8.01], [1.997, 2.816, 8.021], [0.022, 5.686, 9.912], [3.953, 5.724, 9.917], [4.069, 11.416, 9.942], [7.948, 11.456, 10.056], [1.968, 7.037, 9.983], [6.002, 6.949, 10.0], [2.023, 1.198, 10.012], [5.999, 1.367, 10.094], [0.14, 4.349, 11.838], [4.035, 10.007, 11.841], [3.935, 4.429, 11.876], [1.922, 8.625, 11.922], [2.058, 2.727, 11.97], [6.022, 8.381, 12.059], [7.887, 10.116, 12.107], [6.013, 2.928, 12.156], [0.687, 5.193, 13.969], [3.624, 5.323, 14.022], [3.968, 10.697, 14.039], [5.422, 1.203, 14.267], [7.754, 10.497, 14.308], [6.76, 7.287, 14.297], [1.896, 1.882, 14.351], [2.155, 8.196, 14.384], [6.062, 4.157, 14.523], [0.118, 8.665, 15.991], [5.96, 10.773, 16.068], [0.853, 0.341, 16.102], [3.697, 1.339, 16.125], [2.259, 6.499, 16.143], [7.332, 5.52, 16.193], [5.215, 7.602, 16.214], [6.565, 2.411, 16.221], [1.557, 3.457, 16.228], [3.033, 9.639, 16.237], [4.475, 4.511, 16.362], [6.386, 8.976, 17.323], [7.116, 0.634, 17.357], [0.557, 6.92, 17.362], [1.287, 10.025, 17.351], [4.212, 11.072, 17.383], [7.814, 3.784, 17.419], [3.436, 7.9, 17.403], [4.904, 2.708, 17.424], [5.645, 5.898, 17.453], [2.005, 1.735, 17.442], [2.701, 4.82, 17.47], [7.56, 10.324, 18.656], [1.721, 8.28, 18.673], [2.466, 11.402, 18.682], [0.27, 2.034, 18.698], [5.386, 0.971, 18.7], [4.665, 9.337, 18.689], [6.862, 7.268, 18.713], [0.992, 5.177, 18.72], [3.2, 3.084, 18.734], [3.893, 6.213, 18.74], [6.121, 4.137, 18.769], [5.832, 10.682, 20.015], [2.918, 9.66, 19.998], [0.006, 8.627, 20.025], [6.548, 2.379, 20.028], [3.646, 1.335, 20.023], [0.728, 0.298, 20.002], [7.27, 5.522, 20.043], [4.362, 4.469, 20.05], [1.444, 3.424, 20.025], [5.098, 7.591, 20.017], [2.169, 6.556, 20.036], [4.818, 2.72, 21.358], [1.904, 1.682, 21.348], [6.999, 0.643, 21.33], [5.534, 5.854, 21.362], [2.625, 4.807, 21.358], [7.722, 3.768, 21.36], [6.27, 8.96, 21.35], [3.36, 7.932, 21.346], [0.442, 6.889, 21.355], [4.092, 11.032, 21.345], [1.18, 10.0, 21.33], [5.262, 0.98, 22.645], [2.349, 11.369, 22.641], [7.444, 10.335, 22.641], [5.98, 4.106, 22.653], [3.071, 3.063, 22.646], [0.164, 2.021, 22.642], [6.703, 7.227, 22.658], [3.794, 6.192, 22.656], [0.885, 5.149, 22.654], [4.528, 9.296, 22.65], [1.616, 8.266, 22.647], [4.239, 4.445, 23.941], [1.334, 3.406, 23.945], [6.429, 2.358, 23.939], [4.967, 7.565, 23.964], [2.054, 6.529, 23.946], [7.149, 5.488, 23.951], [5.702, 10.67, 23.946], [2.787, 9.63, 23.949], [-0.124, 8.601, 23.951], [3.519, 1.323, 23.938], [0.604, 0.278, 23.936], [4.691, 2.7, 25.266], [1.786, 1.664, 25.259], [6.877, 0.617, 25.272], [5.414, 5.83, 25.284], [2.504, 4.79, 25.272], [7.6, 3.759, 25.264], [6.146, 8.936, 25.281], [3.225, 7.906, 25.294], [0.316, 6.864, 25.28], [3.965, 10.999, 25.267], [1.042, 9.967, 25.278]]}, "structure_relaxed_in_r2scan": {"lattice_angstrom": [[8.004, 0.0, 0.0], [0.0, 11.427, 0.0], [0.557, 4.973, 45.453]], "species": ["Ta", "Ta", "Ta", "Ta", "Ta", "Ta", "Ta", "Ta", "Ta", "Ta", "Ta", "C", "C", "C", "C", "C", "C", "C", "C", "C", "C", "C", "Ta", "Ta", "Ta", "Ta", "Ta", "Ta", "Ta", "Ta", "Ta", "Ta", "Ta", "P", "P", "P", "P", "P", "P", "Ga", "Ga", "Ga", "Ga", "In", "In", "In", "P", "In", "P", "P", "P", "P", "P", "P", "Ga", "Ga", "P", "Ga", "Ga", "In", "In", "In", "In", "P", "P", "P", "P", "Ga", "P", "Ga", "P", "Ga", "P", "Ga", "P", "P", "In", "P", "In", "P", "In", "P", "In", "Ga", "P", "Ga", "P", "Ga", "P", "Ga", "P", "P", "In", "P", "In", "P", "In", "P", "In", "Ga", "P", "Ga", "P", "Ga", "P", "Ga", "P", "P", "In", "P", "In", "P", "In", "P", "In", "Ga", "P", "Ga", "P", "Ga", "P", "Ga", "P", "P", "P", "P", "P", "In", "In", "In", "In", "Ga", "Ga", "Ga", "Ga", "P", "P", "P", "P", "P", "P", "P", "In", "In", "In", "P", "In", "Ga", "Ga", "Ga", "P", "P", "P", "P", "P", "P", "Ta", "Ta", "Ta", "Ta", "Ta", "Ta", "Ta", "Ta", "Ta", "Ta", "Ta", "C", "C", "C", "C", "C", "C", "C", "C", "C", "C", "C", "Ta", "Ta", "Ta", "Ta", "Ta", "Ta", "Ta", "Ta", "Ta", "Ta", "Ta", "C", "C", "C", "C", "C", "C", "C", "C", "C", "C", "C", "Ta", "Ta", "Ta", "Ta", "Ta", "Ta", "Ta", "Ta", "Ta", "Ta", "Ta", "C", "C", "C", "C", "C", "C", "C", "C", "C", "C", "C", "Ta", "Ta", "Ta", "Ta", "Ta", "Ta", "Ta", "Ta", "Ta", "Ta", "Ta", "C", "C", "C", "C", "C", "C", "C", "C", "C", "C", "C"], "cartesian_positions_angstrom": [[7.616, 8.498, -18.85], [3.224, 1.209, -18.868], [1.75, 6.394, -18.842], [5.408, 10.55, -18.86], [4.671, 7.426, -18.845], [2.494, 9.528, -18.832], [0.299, 11.609, -18.833], [6.847, 5.344, -18.822], [6.144, 2.258, -18.82], [1.02, 3.265, -18.821], [3.978, 4.321, -18.802], [5.856, 8.818, -17.591], [0.046, 6.767, -17.584], [2.216, 4.642, -17.571], [3.684, 10.895, -17.566], [2.944, 7.757, -17.545], [0.8, 9.873, -17.56], [1.497, 1.518, -17.543], [6.591, 0.502, -17.527], [4.419, 2.589, -17.519], [5.135, 5.693, -17.499], [7.332, 3.595, -17.484], [7.083, 10.174, -16.381], [4.874, 0.87, -16.377], [0.499, 5.071, -16.336], [6.343, 7.14, -16.376], [2.651, 2.88, -16.308], [1.993, 11.237, -16.32], [1.254, 8.12, -16.283], [4.148, 9.168, -16.254], [3.396, 5.988, -16.271], [5.649, 3.931, -16.226], [7.755, 1.826, -16.239], [5.957, 8.892, -14.551], [2.094, 4.546, -14.514], [2.982, 7.808, -14.498], [-0.083, 7.0, -14.422], [5.908, 2.003, -14.422], [1.654, 1.515, -14.346], [0.25, 10.947, -14.146], [3.986, 11.032, -14.132], [7.254, 4.786, -14.012], [4.398, 5.006, -13.982], [2.187, 8.504, -12.166], [1.934, 2.853, -12.12], [6.075, 8.795, -12.014], [0.205, 10.131, -11.936], [5.919, 2.531, -11.892], [4.019, 10.294, -11.906], [7.817, 4.174, -11.826], [4.059, 4.224, -11.799], [2.009, 6.975, -10.128], [5.988, 7.068, -10.134], [2.02, 1.368, -10.005], [7.957, 5.718, -10.044], [4.023, 5.702, -9.974], [6.047, 1.138, -9.869], [0.125, 11.393, -9.928], [3.957, 11.453, -9.872], [1.998, 8.493, -8.062], [6.007, 8.55, -8.042], [6.037, 2.866, -8.009], [2.0, 2.895, -8.0], [8.007, 4.45, -8.011], [4.028, 4.412, -7.98], [0.029, 10.067, -7.971], [3.978, 10.064, -7.964], [8.004, 0.0, -6.003], [6.003, 7.021, -6.003], [8.004, 5.714, -6.003], [6.003, 1.308, -6.003], [4.002, 0.0, -6.003], [2.001, 7.021, -6.003], [4.002, 5.714, -6.003], [2.001, 1.308, -6.003], [8.004, 10.119, -4.002], [6.003, 8.57, -4.002], [8.004, 4.406, -4.002], [6.003, 2.857, -4.002], [4.002, 10.119, -4.002], [2.001, 8.57, -4.002], [4.002, 4.406, -4.002], [2.001, 2.857, -4.002], [8.004, 0.0, -2.001], [6.003, 7.021, -2.001], [8.004, 5.714, -2.001], [6.003, 1.308, -2.001], [4.002, 0.0, -2.001], [2.001, 7.021, -2.001], [4.002, 5.714, -2.001], [2.001, 1.308, -2.001], [8.004, 10.119, 0.0], [6.003, 8.57, 0.0], [8.004, 4.406, 0.0], [6.003, 2.857, 0.0], [4.002, 10.119, 0.0], [2.001, 8.57, 0.0], [4.002, 4.406, 0.0], [2.001, 2.857, 0.0], [8.004, 0.0, 2.001], [6.003, 7.021, 2.001], [8.004, 5.714, 2.001], [6.003, 1.308, 2.001], [4.002, 0.0, 2.001], [2.001, 7.021, 2.001], [4.002, 5.714, 2.001], [2.001, 1.308, 2.001], [8.004, 10.119, 4.002], [6.003, 8.57, 4.002], [8.004, 4.406, 4.002], [6.003, 2.857, 4.002], [4.002, 10.119, 4.002], [2.001, 8.57, 4.002], [4.002, 4.406, 4.002], [2.001, 2.857, 4.002], [8.004, 0.0, 6.003], [6.003, 7.021, 6.003], [8.004, 5.714, 6.003], [6.003, 1.308, 6.003], [4.002, 0.0, 6.003], [2.001, 7.021, 6.003], [4.002, 5.714, 6.003], [2.001, 1.308, 6.003], [0.005, 4.378, 7.966], [4.023, 10.1, 7.972], [3.984, 4.4, 7.982], [7.973, 10.139, 8.036], [1.981, 8.608, 7.991], [5.993, 2.853, 8.024], [6.011, 8.543, 8.031], [2.002, 2.827, 8.027], [0.017, 5.685, 9.935], [3.932, 5.741, 9.938], [4.075, 11.399, 9.957], [7.943, 11.474, 10.044], [1.952, 7.06, 9.995], [5.998, 6.953, 10.018], [2.029, 1.198, 9.987], [5.984, 1.38, 10.088], [0.098, 4.32, 11.84], [4.088, 9.999, 11.864], [3.874, 4.437, 11.882], [1.949, 8.676, 11.925], [2.021, 2.692, 11.982], [6.098, 8.407, 12.079], [7.923, 10.171, 12.094], [5.941, 2.946, 12.16], [0.562, 5.214, 13.97], [3.514, 5.298, 14.037], [4.013, 10.708, 14.075], [5.448, 1.249, 14.286], [7.721, 10.47, 14.366], [6.707, 7.316, 14.346], [1.804, 1.844, 14.366], [2.033, 8.22, 14.404], [6.027, 4.12, 14.524], [0.06, 8.676, 16.087], [5.93, 10.757, 16.133], [0.781, 0.339, 16.154], [3.68, 1.333, 16.162], [2.228, 6.527, 16.173], [7.295, 5.483, 16.23], [5.208, 7.583, 16.26], [6.519, 2.381, 16.26], [1.538, 3.435, 16.249], [2.968, 9.606, 16.246], [4.453, 4.503, 16.358], [6.333, 8.964, 17.4], [7.082, 0.626, 17.424], [0.532, 6.9, 17.397], [1.27, 10.026, 17.41], [4.165, 11.061, 17.41], [7.813, 3.771, 17.444], [3.424, 7.911, 17.438], [4.869, 2.71, 17.457], [5.607, 5.882, 17.485], [1.975, 1.718, 17.453], [2.68, 4.822, 17.477], [7.532, 10.314, 18.687], [1.691, 8.262, 18.704], [2.429, 11.416, 18.719], [0.232, 2.027, 18.714], [5.344, 0.989, 18.718], [4.616, 9.327, 18.722], [6.819, 7.22, 18.74], [0.973, 5.131, 18.762], [3.182, 3.079, 18.75], [3.876, 6.217, 18.751], [6.084, 4.115, 18.771], [5.826, 10.69, 20.043], [2.908, 9.651, 20.038], [0.0, 8.625, 20.057], [6.541, 2.373, 20.066], [3.639, 1.328, 20.052], [0.725, 0.302, 20.047], [7.266, 5.501, 20.071], [4.361, 4.461, 20.08], [1.443, 3.417, 20.059], [5.092, 7.584, 20.058], [2.17, 6.546, 20.061], [4.819, 2.715, 21.398], [1.933, 1.713, 21.396], [7.029, 0.652, 21.387], [5.563, 5.848, 21.406], [2.646, 4.829, 21.404], [7.741, 3.783, 21.417], [6.279, 8.95, 21.39], [3.388, 7.931, 21.407], [0.461, 6.896, 21.394], [4.106, 11.038, 21.403], [1.209, 10.001, 21.391], [5.3, 0.986, 22.671], [2.378, 11.38, 22.665], [7.478, 10.335, 22.669], [6.014, 4.098, 22.681], [3.11, 3.07, 22.673], [0.194, 2.023, 22.666], [6.744, 7.226, 22.678], [3.836, 6.185, 22.682], [0.918, 5.143, 22.676], [4.562, 9.304, 22.671], [1.646, 8.262, 22.675], [4.285, 4.429, 23.93], [1.381, 3.378, 23.951], [6.474, 2.352, 23.946], [5.013, 7.565, 23.948], [2.1, 6.521, 23.945], [7.21, 5.49, 23.96], [5.742, 10.666, 23.939], [2.84, 9.636, 23.962], [-0.075, 8.596, 23.956], [3.564, 1.312, 23.952], [0.664, 0.282, 23.952], [4.767, 2.707, 25.295], [1.862, 1.675, 25.29], [6.948, 0.623, 25.294], [5.489, 5.837, 25.288], [2.585, 4.795, 25.297], [7.676, 3.754, 25.282], [6.216, 8.942, 25.294], [3.301, 7.917, 25.307], [0.394, 6.875, 25.297], [4.042, 11.013, 25.306], [1.119, 9.975, 25.302]]}}], "notes_on_the_results": {"notes": ["in cells 2 and 3 the two interfaces together are rich in the semiconductor's anions, as the search could choose among a face's endings and add atoms; a real contact with fewer to draw on could have another barrier", "the search could add or remove atoms at the chemical potentials given, as if from a reservoir, and the interface energy includes what that gained; had the two crystals been their only source, with pure elements left over or the alloy's proportions shifted, the same cells would give 1.83 J/m², or less if those elements reacted in turn"]}, "run_times": ["structure search with the learned potential PET-MAD, 7 runs (103 to 266 atoms): 803 to 1,816 s each on 16 vCPUs (AMD EPYC).", "r²SCAN relaxation in our DFT code, 2 runs (182 to 220 atoms): 391 to 525 s each on 16 vCPUs (AMD EPYC).", "r²SCAN single point in our DFT code (220 atoms): 459 s on 60 vCPUs (AMD EPYC).", "r²SCAN single point in our DFT code (182 atoms): 218 s on 16 vCPUs (AMD EPYC).", "r²SCAN relaxation in our DFT code (244 atoms): 263 s on 60 vCPUs (AMD EPYC).", "r²SCAN single point in our DFT code (244 atoms): 205 s on 60 vCPUs (Intel Xeon)."]}